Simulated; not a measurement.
{"formula": "Pd2Ga", "space_group": "Pnma", "property": "relaxed structure and ground state", "method": {"name": "r²SCAN0", "program": "dft", "in_general": "The crystal is relaxed with density functional theory in a plane-wave PAW code, using r²SCAN0, a hybrid of r²SCAN with a quarter of exact exchange, with spin. DFT starts from a learned potential's guess (PET-MAD or PET-OMat) where that lies near the starting structure, and from the starting structure too where the guess goes far. A few collinear magnetic orders are tried wherever a moment survives, and the relaxation keeps the starting symmetry unless such an order lowers it. All this is at 0 K, for perfectly ordered crystals, without zero-point energy, spin–orbit coupling, a Hubbard U or long-range dispersion forces. Here r²SCAN relaxes each crystal first and searches its magnetic orders. r²SCAN0 then relaxes it again on a coarser k-mesh, and its energy is corrected to the usual mesh by the change that r²SCAN shows between the two. In HSE06, where we tested it, that leaves an error of about 2 meV per atom in an insulator, and up to 20 in a metal. Where both functionals give a crystal no moments and a gap of over 0.15 eV, and r²SCAN shows that the coarser mesh displaces its structure, that is corrected in the same way."}, "notes": ["r²SCAN0 began from r²SCAN's result, and ran on a coarser k-mesh. Its energy is corrected to the usual mesh by the change that r²SCAN shows between the two, which in a metal leaves it uncertain by 5 to 20 meV per atom."], "structure": {"cell": {"a": 5.567, "b": 4.019, "c": 7.739}, "sites": [["Pd", "4c", 0.0427, 0.25, 0.2034], ["Pd", "4c", 0.1611, 0.25, 0.5658], ["Ga", "4c", 0.2101, 0.25, 0.89]], "relaxed_in": "r²SCAN0", "starting_structure": "a measured one from the Crystallography Open Database", "before_relaxation": {"space_group": "Pnma", "cell": {"a": 5.483, "b": 4.056, "c": 7.786}, "sites": [["Pd", "4c", 0.0429, 0.25, 0.2106], ["Pd", "4c", 0.1651, 0.25, 0.5666], ["Ga", "4c", 0.2016, 0.25, 0.8932]]}}, "values": {"volume_Å3_per_atom": 14.43, "density_g_per_cm3": 10.84, "formation_energy_eV_per_atom": -0.808, "band_gap_eV": 0.0, "magnetic_order": "none"}, "measured": ["Measured at 295 K: a = 5.483 Å, b = 4.056 Å and c = 7.786 Å (Kovnir et al., Zeitschrift für Kristallographie - New Crystal Structures 223, 7, 2008; COD 8102983). The relaxed volume is the same. In the measured cell, the relaxed fractional coordinates put every atom within 0.06 Å of its measured place."], "notes_on_the_results": {"notes": ["Relaxed Pd₂Ga: space group Pnma, 12 atoms in the primitive cell, 14.43 Å³ per atom, 10.84 g/cm³", "Neighbours: Pd1 has 5 Ga (2 at 2.56, 1 at 2.60 and 2 at 2.83 Å) and 8 Pd at 2.81 to 2.98 Å. Pd2 has 5 Ga (1 at 2.52, 3 at 2.53 and 1 at 3.08 Å) and 8 Pd at 2.81 to 2.98 Å. Ga has 10 Pd at 2.52 to 3.08 Å. The shortest Ga–Ga distance is 3.52 Å.", "Formation energy: −0.808 eV per atom, from fcc Pd (space group Fm-3m, ferromagnetic in the lowest state that our search found in r²SCAN0, unlike the real metal) and α-Ga (space group Cmce).", "Magnetism: no moments. No lower state with moments came from a search in r²SCAN, or from a start with high spins in r²SCAN0.", "r²SCAN had relaxed the crystal to 14.60 Å³ per atom.", "Band gap (r²SCAN0): none, so it is a metal."]}, "run_times": {"this_calculation": ["r²SCAN single point, 7 runs (12 atoms): from 5 s (90 k-points) to 19 s (490 k-points) on 4 vCPUs (AMD EPYC), summing to 84 s.", "r²SCAN relaxation, 2 runs (12 atoms, 5 steps): 16 s (210 k-points) and 22 s (490 k-points) on 16 vCPUs (Intel Xeon).", "r²SCAN0 single point, 3 runs (12 atoms, 90 k-points): from 2.4 min to 3.7 min (spin-polarised) on 16 vCPUs, summing to 9.5 min.", "r²SCAN0 relaxation (12 atoms, 90 k-points, 6 steps): 5.3 min on 16 vCPUs (AMD EPYC).", "Together these used 4.2 vCPU-hours."]}}